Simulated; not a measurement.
{"material": "amorphous As₃₀Se₅₉Te₁₁", "family": "selector and phase-change alloys", "design": {"base": "Se", "second": "Te", "second_percent": 11, "third": "As", "third_percent": 30, "fourth": null, "fourth_percent": 0}, "nominal_atomic_percent": {"As": 30.0, "Se": 59.0, "Te": 11.0}, "method": "A learned potential (a NEP) cooled 6 melts of about 100 atoms (starting temperature 1200 K) at 0.7 K/ps, under 0.3 GPa, and another, PET-MAD, annealed them. r²SCAN+rVV10 then relaxed each glass's atoms and volume at 0 K. The melts were cooled under a load, which was chosen to bring six trial glasses near their measured densities. So fast a quench leaves more disorder than a real glass has, and the composition may really crystallise or unmix. The cells were relaxed in r²SCAN+rVV10 at one k-point, without spin, first by VASP and then more tightly by our DFT code, which moved a cell's atoms by up to 1.28 Å. The density, the neighbours, the spectrum and HSE06's levels are our DFT code's, of the cells as it left them. The moduli, the formation energy and any dielectric constant are VASP's, of the cells as VASP had left them. A cell counts as relaxed if no force is over 0.15 eV/Å. A learned potential proposes how the ions follow a strain or a field, and directions in which it slides are pinned. That can leave one cell's modulus a fifth too high. The moduli are Voigt's averages, an upper bound. Neighbours are counted within 0.4 Å of the sum of their covalent radii but not across four-membered rings, and their means are over the atoms. The mean bond length averages each kind of bond's median. The formation energy is from the elements' crystals and molecules, whose runs had their own cutoff and k-meshes, with no correction. The electrons' responses are plain r²SCAN's. The spectrum is our DFT code's, of independent electrons on a 2×2×2 mesh, with the empty bands raised by HSE06's shift. Tauc's line is fitted where α is 100,000 to 400,000 per cm. The index is at 1550 nm, from that spectrum alone. The index leaves out the defects' absorption, below the Tauc gap or under 0.25 eV in r²SCAN. From that cut up to the foot of the range of Tauc's fit, or to 0.2 eV above the cut if that is higher, ε₂ is capped by a curve of Tauc's form, (1 − cut/E)², which is scaled to meet the spectrum there, so that ε₂ falls to zero with no step. That shape is a choice. The index's standard error holds the cut and the cap still. A nearly gapless cell's index can be a fifth from the others'. The gap between a cell's HSE06 levels is left out where its gap at Γ in r²SCAN+rVV10 is under 0.25 eV, as such a cell may have a lower state with spin. In plain r²SCAN the mean gap of the cells whose HSE06 gaps are given is 0.87 eV at Γ, but 0.79 eV on the spectrum's mesh, so a gap at Γ can overstate a cell's band gap.", "check_against_measurements": {"summary": "Against measurements on chalcogenide films and glasses, this method's mean error, and its root-mean-square error in a change, were: density 3% low and 4% (32 cases, and 1 with no value); Young's modulus 14% low and 20% (32 cases); index 7% high and 11% (18 cases); dielectric constant κ 4% high and 24% (8 cases, and 2 with no value); Tauc gap 22% low and 29% (27 cases). Over amorphous materials of all sorts, they were 1% high and 2% for 50 bond lengths, and 1% high and 13% for 53 coordination numbers. Between like materials the Tauc gap did no better than predicting no change. There were too few cases to judge dielectric constant κ. No formation energy or thermal conductivity was compared. The check didn't have the cap on the spectrum, or our DFT code's relaxation, spectra and levels, so the errors with those are untested.", "properties": {"density": {"bar": "met", "least_change_taken_as_resolved": "10%"}, "Young's modulus": {"bar": "missed, with an error in a change of 20%, against a bar of 13% and 44% for predicting no change", "least_change_taken_as_resolved": "22%"}, "refractive index": {"bar": "missed, with an error in a change of 11%, against a bar of 3.5% and 22% for predicting no change", "least_change_taken_as_resolved": "13%"}, "mean bond length": {"bar": "missed, with an error in a change of 2.7% among films, against a bar of 2% and 22% for predicting no change", "least_change_taken_as_resolved": "4%"}, "mean coordination number": {"bar": "missed, with an error in a change of 13% (15% among films), against a bar of 10% and 69% for predicting no change", "least_change_taken_as_resolved": "17%"}}, "failed": {"Tauc gap, between like materials": "an error in a change of 29%, against a bar of 9% and 24% for predicting no change"}}, "density_g_per_cm3": {"mean": 4.546, "standard_error": 0.026, "cells": 6}, "youngs_modulus_gpa": null, "refractive_index": {"mean": 2.994, "standard_error": 0.023, "cells": 6}, "static_dielectric_constant": {"mean": 13.315, "standard_error": 0.816, "cells": 2}, "tauc_gap_ev": {"mean": 1.314, "standard_error": 0.038, "cells": 6}, "mean_coordination": {"mean": 2.337, "standard_error": 0.012, "cells": 6}, "mean_bond_length_angstrom": {"mean": 2.456, "standard_error": 0.002, "cells": 6}, "formation_energy_ev_per_atom": {"mean": 0.002, "standard_error": 0.003, "cells": 6}, "reuss_lower_bound_on_youngs_modulus_gpa": null, "neighbours": {"As": {"As": {"number": 0.033, "median_distance_angstrom": 2.539}, "Se": {"number": 2.856, "median_distance_angstrom": 2.426}, "Te": {"number": 0.128, "median_distance_angstrom": 2.646}}, "Se": {"As": {"number": 1.452, "median_distance_angstrom": 2.426}, "Se": {"number": 0.282, "median_distance_angstrom": 2.355}, "Te": {"number": 0.271, "median_distance_angstrom": 2.565}}, "Te": {"As": {"number": 0.348, "median_distance_angstrom": 2.646}, "Se": {"number": 1.455, "median_distance_angstrom": 2.565}, "Te": {"number": 0.455, "median_distance_angstrom": 2.812}}}, "spectrum": {"note": "Near and below the gap it includes the defect states that so fast a quench leaves. There one cell's transition can dominate, and so coarse a mesh can exaggerate it.", "photon_energy_ev": [0.3, 0.8, 1.3, 1.8, 2.3, 2.8, 3.3, 3.8, 4.3], "epsilon_2": [0.0, 1.114, 0.631, 2.252, 6.105, 8.751, 9.935, 10.156, 9.721]}, "each_cells_hse06_gap_between_levels_at_gamma_ev": [1.494, null, 0.861, 1.653, 0.669, 1.48], "hse06_shift_of_the_spectrum_ev": 0.439, "each_cells_refractive_index": [2.98, 3.072, 2.967, 2.951, 3.052, 2.942], "notes_on_the_results": {"why_null": "Values of youngs_modulus_gpa and reuss_lower_bound_on_youngs_modulus_gpa that aren't known to be sound are left out.", "remarks": ["Cell 2 gave no response to a field. As VASP had left it, its gap in r²SCAN is under 0.25 eV, which is too narrow for a finite field.", "Cell 3 gave no response to a field. As VASP had left it, its ε∞ was very uneven or far too large, as a level in the gap can make it, and is left out.", "HSE06's highest filled and lowest empty levels at Γ may be a defect's.", "HSE06's shift is how much further apart it puts the six levels on each side of the gap, on average, than r²SCAN does.", "Tauc's line is fitted to the cells' mean r²SCAN spectrum of independent electrons, raised by HSE06's shift, where α is 100,000 to 400,000 cm⁻¹.", "The cells that have a spectrum have a mean density of 4.546 g/cm³.", "The index depends on the place and the shape of its cut. With a linear ramp from 0.2 eV below the cut to 0.2 eV above it, in place of the cap, it would be 3.009."]}, "run_times": ["melt and quench on a learned NEP in LAMMPS, and an anneal on PET-MAD-S 1.6, 6 runs (100 atoms): 790 to 822 s each on 4 vCPUs (Intel Xeon).", "r²SCAN+rVV10 relaxation in our DFT code, 6 runs (100 atoms): 97 to 396 s each on 8 vCPUs (AMD EPYC, Intel Xeon).", "r²SCAN optical spectrum and HSE06 levels in our DFT code, 6 runs (100 atoms): 118 to 358 s each on 16 vCPUs (AMD EPYC, Intel Xeon)."]}